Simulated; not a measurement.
{"formula": "Ag5MnSe5", "space_group": "C2/m", "property": "relaxed structure and formation energy", "method": {"name": "r²SCAN", "program": "dft", "known_error": "On magnetic metals in our tests, it missed measured formation enthalpies by 0.08 eV per atom and volumes by 2% on average. Its competing phases and elements may have used any of our builds. Put on one zero, their energies agreed within 0.13 meV per atom in nine of ten, but about one magnetic run in fifty ended in another state."}, "notes": ["A learned potential took the relaxation's first steps, and DFT finished it. No distortion of lower symmetry was looked for, except any that an order of spins or orbitals brings, so the crystal may be unstable against one.", "The hull is built from a list of measured and predicted phases of these elements, in the same method. Most of those were relaxed by a learned potential and then loosely by DFT, which in a few left the potential's cell as it was.", "In our tests the cohesive energies of 22 transition metals missed by 0.4 eV per atom on average, and a compound carries its elements' errors in proportion.", "The states at the Fermi level are averaged over about 0.1 eV.", "A label such as Ag1 counts that element's sites, in the structure's order.", "The formation energy is relative to fcc Ag, antiferromagnetic δ-Mn (lower in r²SCAN than its usual form) and trigonal Se.", "Our list of phases has no other structure of this formula, so none was compared.", "r²SCAN can give a metal moments that are too large, or that the real one lacks, and can choose the wrong order."], "values": {"formation_energy_eV_per_atom": -0.218, "energy_above_hull_meV_per_atom": 59, "cohesive_energy_eV_per_atom": 2.96, "band_gap_eV": 0.0, "states_at_fermi_level_per_eV_per_atom": 0.37, "unenhanced_sommerfeld_coefficient_mJ_per_K2_per_mol_of_atoms": 0.87, "density_g_per_cm3": 6.92, "volume_Å3_per_atom": 21.57, "magnetic_order": "antiferromagnetic", "kind_of_order_is_decided_in_this_method": true, "net_moment_μB_per_formula_unit": 0.0, "dimensions_of_bonding": 3, "is_polar": false, "nearest_neighbours_Å": {"Mn–Se": 2.53, "Ag–Se": 2.56}, "neighbours": {"Ag1": "4 Se (2 at 2.56 and 2 at 2.74 Å) [AgSe₄ square]", "Ag2": "5 Se at 2.67 to 3.00 Å [AgSe₅ square pyramid]", "Ag3": "5 Se (4 at 2.67 to 2.76 and 1 at 3.15 Å) [AgSe₅ square pyramid]", "Mn": "6 Se (2 at 2.53, 2 at 2.66 and 2 at 2.72 Å) [MnSe₆ octahedron]", "Se1": "2 Mn at 2.66 Å and 4 Ag (2 at 2.72 and 2 at 2.75 Å)", "Se2": "1 Mn at 2.53 Å and 5 Ag (3 at 2.56 to 2.67 and 2 at 3.00 to 3.15 Å)", "Se3": "5 Ag at 2.67 to 2.76 Å and 1 Mn at 2.72 Å"}, "shortest_distances_of_other_pairs_Å": {"Ag–Ag": 3.56, "Ag–Mn": 3.79}, "lowest_mixture_of_other_formulas": [{"formula": "Ag2Se", "space_group": "P2_12_12_1", "share_of_atoms": 0.636, "formation_energy_eV_per_atom": -0.132, "structure_is_from": "the Materials Project"}, {"formula": "MnSe2", "space_group": "P-3m1", "share_of_atoms": 0.273, "formation_energy_eV_per_atom": -0.675, "structure_is_by_analogy": true}, {"formula": "AgSe2", "space_group": "Pnnm", "share_of_atoms": 0.091, "formation_energy_eV_per_atom": -0.088, "structure_is_by_analogy": true}], "energy_above_that_mixture_meV_per_atom": 59}, "structure": {"cell": {"a": 12.353, "b": 5.321, "c": 7.586, "beta": 107.92}, "sites": [["Ag", "2a", 0, 0, 0], ["Ag", "4i", 0.3381, 0, 0.6803], ["Ag", "4i", 0.3476, 0, 0.1547], ["Mn", "2c", 0, 0, 0.5], ["Se", "2d", 0, 0.5, 0.5], ["Se", "4i", 0.1446, 0, 0.3248], ["Se", "4i", 0.1672, 0, 0.8321]], "relaxed_in": "r²SCAN", "before_relaxation": {"source": "a calculated one from the Alexandria database", "space_group": "C2/m", "cell": {"a": 12.475, "b": 5.344, "c": 7.604, "beta": 108.18}, "sites": [["Ag", "2a", 0, 0, 0], ["Ag", "4i", 0.3389, 0, 0.6827], ["Ag", "4i", 0.3505, 0, 0.1464], ["Mn", "2c", 0, 0, 0.5], ["Se", "2d", 0, 0.5, 0.5], ["Se", "4i", 0.1423, 0, 0.3298], ["Se", "4i", 0.1632, 0, 0.8243]]}}, "notes_on_the_results": {"notes": ["Through its 4 Se, Ag1 shares edges with 2 Ag and 2 Mn, and corners with 12 Ag (Ag–Se–Ag 85 to 178°). Through its 5 Se, Ag2 shares edges with 5 Ag and 3 Mn, and corners with 9 Ag (Ag–Se–Ag 82 to 180°). Through its 5 Se, Ag3 shares edges with 6 Ag and 2 Mn, and corners with 7 Ag (Ag–Se–Ag 82 to 180°) and 2 Mn. Through its 6 Se, Mn shares edges with 12 Ag, and corners with 4 Ag and 2 Mn (Mn–Se–Mn 180°).", "The MnSe₂ in the mixture lies 46 meV per atom below a measured form, which is in space group Pa-3 (COD 1010097)."]}, "run_times": {"relaxation_and_ground_state": ["The learned potential PET-OMat, first guess at the structure, which DFT may not use (11 atoms): 10 s on 4 vCPUs (AMD EPYC).", "r²SCAN single point (11 atoms, 36 k-points, spin-polarised): 19 s on 4 vCPUs (Intel Xeon).", "r²SCAN single point, 15 runs (spin-polarised): from 14 s (11 atoms, 180 k-points, light settings) to 1.9 min (44 atoms, 48 k-points, light settings) on 16 vCPUs, summing to 11 min.", "r²SCAN relaxation, 2 runs (200 k-points, spin-polarised): 35 s (11 atoms, 5 steps) and 2.9 min (22 atoms, 4 steps) on 16 vCPUs (Intel Xeon).", "r²SCAN single point with band energies (22 atoms, 200 k-points, bands at 162 k-points, spin-polarised): 3.6 min on 16 vCPUs (Intel Xeon).", "Together these used 4.9 vCPU-hours."]}}